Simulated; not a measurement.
{"formula": "Pd3TiSe4", "space_group": "P-43m", "property": "relaxed structure and formation energy", "method": {"name": "r²SCAN+rVV10", "program": "dft"}, "notes": ["A learned potential took the relaxation's first steps, and DFT finished it. No distortion of lower symmetry was looked for, except any that an order of spins or orbitals brings, so the crystal may be unstable against one.", "The hull is built from a list of measured and predicted phases of these elements, in the same method. Most of those were relaxed by a learned potential and then loosely by DFT, which in a few left the potential's cell as it was.", "In our tests the cohesive energies of 22 transition metals missed by 0.4 eV per atom on average, and a compound carries its elements' errors in proportion.", "The states at the Fermi level are averaged over about 0.1 eV.", "The formation energy is relative to fcc Pd (ferromagnetic in r²SCAN+rVV10, unlike the real metal; the moments lower that metal by about 10 meV per Pd atom), ω-Ti (lower in r²SCAN+rVV10 than its usual form) and trigonal Se.", "Our list of phases has no other structure of this formula, so none was compared."], "structure": {"cell": {"a": 5.749}, "sites": [["Pd", "3c", 0, 0.5, 0.5], ["Ti", "1b", 0.5, 0.5, 0.5], ["Se", "4e", 0.253, 0.253, 0.253]], "relaxed_in": "r²SCAN+rVV10", "before_relaxation": {"source": "a calculated one from the Alexandria database", "space_group": "P-43m", "cell": {"a": 5.869}, "sites": [["Pd", "3c", 0, 0.5, 0.5], ["Ti", "1b", 0.5, 0.5, 0.5], ["Se", "4e", 0.2579, 0.2579, 0.2579]]}}, "values": {"formation_energy_eV_per_atom": -0.534, "energy_above_hull_meV_per_atom": 161, "cohesive_energy_eV_per_atom": 4.17, "band_gap_eV": 0.0, "states_at_fermi_level_per_eV_per_atom": 0.61, "unenhanced_sommerfeld_coefficient_mJ_per_K2_per_mol_of_atoms": 1.44, "density_g_per_cm3": 5.97, "volume_Å3_per_atom": 23.75, "magnetic_order": "none", "dimensions_of_bonding": 3, "is_polar": false, "nearest_neighbours_Å": {"Ti–Se": 2.46, "Pd–Se": 2.48}, "neighbours": {"Pd": "4 Se at 2.48 Å and 2 Ti at 2.87 Å [PdSe₄ tetrahedron]", "Ti": "4 Se at 2.46 Å and 6 Pd at 2.87 Å [TiSe₄ tetrahedron]", "Se": "1 Ti at 2.46 Å and 3 Pd at 2.48 Å"}, "lowest_mixture_of_other_formulas": [{"formula": "Pd17Se15", "space_group": "Pm-3m", "share_of_atoms": 0.571, "formation_energy_eV_per_atom": -0.371, "structure_is_from": "the Materials Project"}, {"formula": "TiSe2", "space_group": "P-3m1", "share_of_atoms": 0.348, "formation_energy_eV_per_atom": -1.304, "structure_is_from": "the Materials Project"}, {"formula": "TiPd8", "space_group": "I4/mmm", "share_of_atoms": 0.08, "formation_energy_eV_per_atom": -0.359, "structure_is_by_analogy": true}], "energy_above_that_mixture_meV_per_atom": 161}, "notes_on_the_results": {"notes": ["Through its 4 Se, Pd shares edges with 2 Ti, and corners with 8 Pd (Pd–Se–Pd 110°). Through its 4 Se, Ti shares edges with 6 Pd.", "No lower state came from starting with parallel or opposed spins."], "on_the_method": {"known_error": "On compounds with a large volume per atom in our tests, it missed measured formation enthalpies by 0.06 eV per atom and volumes by 1.7% on average. Its competing phases and elements may have used any of our builds. Put on one zero, their energies agreed within 0.13 meV per atom in nine of ten, but about one magnetic run in fifty ended in another state."}}, "run_times": {"relaxation_and_ground_state": ["The learned potential PET-MAD, first guess at the structure, which DFT may not use (8 atoms): 21 s on 4 vCPUs (AMD EPYC).", "r²SCAN+rVV10 single point, 10 runs (8 atoms): from 9 s to 28 s (both of those: 256 k-points, spin-polarised, light settings) on 4 vCPUs (AMD EPYC), summing to 2.6 min.", "r²SCAN+rVV10 single point, 5 runs (16 atoms, 128 k-points, spin-polarised, light settings): 11 to 25 s each on 16 vCPUs (AMD EPYC), summing to 91 s.", "r²SCAN+rVV10 relaxation (8 atoms, 256 k-points, 6 steps): 24 s on 4 vCPUs (AMD EPYC).", "r²SCAN+rVV10 single point with band energies (8 atoms, 256 k-points, bands at 55 k-points): 18 s on 4 vCPUs (AMD EPYC).", "Together these used 39 vCPU-minutes."]}}